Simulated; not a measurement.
{"formula": "La21Mn8Si7C12", "space_group": "Fm-3m", "property": "electric field gradients and quadrupole couplings", "method": {"name": "r²SCAN", "program": "dft", "known_error": "In our tests on 74 crystals, none a known magnet or with a U, 83 quadrupole couplings lay typically 10% from the measured ones, but small ones can be far off, and in four salts with nearly degenerate d orbitals Fe's Mössbauer splittings were mostly 1.6 to 3 times too large."}, "notes": ["The gradients are for atoms at rest. Vzz is the tensor's principal value of largest size. A coupling is the size of eQVzz/h, for the isotope's tabulated quadrupole moment Q (Stone, IAEA, INDC(NDS)-0833, 2021). A site's number counts its element's sites in the structure's order.", "The gradients are those of the magnetic state, whose order, uneven filling of the orbitals or slight distortion can give a site a gradient or an asymmetry that the structure's symmetry forbids. Where it makes a site's atoms differ, the largest is given. An NQR line leaves out the hyperfine field of that order, which would split it.", "The remaining notes are on the crystal's structure and ground state.", "r²SCAN can give a metal moments that are too large, or that the real one lacks, and can choose the wrong order."], "values": {"sites": {"La1": {"Vzz_1e21_V_per_m2": 0.0}, "La2": {"Vzz_1e21_V_per_m2": -3.44, "asymmetry": 0.0, "isotope": "139La", "quadrupole_coupling_size_MHz": 17.1, "highest_NQR_line_MHz": 3.67}, "La3": {"Vzz_1e21_V_per_m2": -4.27, "asymmetry": 0.67, "isotope": "139La", "quadrupole_coupling_size_MHz": 21.3, "highest_NQR_line_MHz": 4.34}, "Mn": {"Vzz_1e21_V_per_m2": 2.51, "asymmetry": 0.0, "Vzz_axis": "along ⟨111⟩", "isotope": "55Mn", "quadrupole_coupling_size_MHz": 20.0, "highest_NQR_line_MHz": 6.01}, "Si1": {"Vzz_1e21_V_per_m2": 0.0}, "Si2": {"Vzz_1e21_V_per_m2": 0.46, "asymmetry": 0.0}, "C": {"Vzz_1e21_V_per_m2": 1.22, "asymmetry": 0.5}}}, "structure": {"cell": {"a": 16.192}, "sites": [["La", "4a", 0, 0, 0], ["La", "32f", 0.1304, 0.1304, 0.1304], ["La", "48i", 0.5, 0.1645, 0.1645], ["Mn", "32f", 0.3065, 0.3065, 0.3065], ["Si", "4b", 0.5, 0.5, 0.5], ["Si", "24e", 0.2075, 0, 0], ["C", "48g", 0.1076, 0.25, 0.25]], "relaxed_in": "r²SCAN", "starting_structure": "a guess, made by putting other elements into another crystal's structure, and relaxing or resizing it with learned potentials"}, "ground_state": {"method": "r²SCAN", "program": "dft", "energy_above_hull_meV_per_atom": 0, "magnetic_order": "ferromagnetic"}, "notes_on_the_results": {"notes": ["Among the atoms of Mn, Vzz lies along 4 different directions.", "By Löwdin's projections, Mn's d orbitals hold 5.70 electrons, and dxy + dx²−y² − (dxz + dyz)/2 − dz² is −0.30, with z along the axis of Vzz. These counts move charge from anions to cations, so they compare only between sites with like neighbours, and to about 0.03 electron. A positive imbalance makes Vzz more positive, but uneven p orbitals, which aren't counted, often outweigh it.", "At La2, La3, Si2 and C, a coarser mesh of k-points may change the gradient by up to a quarter, or by 0.04 × 10²¹ V/m² where it is small."]}, "run_times": {"this_property": ["r²SCAN single point with electric field gradients, 2 runs (48 atoms, spin-polarised): 93 s (4×4×4 k-mesh) and 3.1 min (5×5×5 k-mesh) on 16 vCPUs.", "r²SCAN single point (48 atoms, 108 k-points, spin-polarised): 4.8 min on 16 vCPUs (Intel Xeon).", "Together these used 2.5 vCPU-hours."]}}